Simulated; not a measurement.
{"formula": "LaAgSi2", "space_group": "Cmcm", "property": "Bader charges", "method": {"name": "r²SCAN, with Bader's analysis of the density", "program": "our DFT code", "known_error": "In our tests on over 100 crystals, our DFT code's and VASP's mean charges of an element differed by 0.01 e in the median, and by about 0.3 e at most, in perchlorates, where our DFT code's match a calculation with all the electrons."}, "notes": ["Sites are numbered by element in the order of the structure's list, and are given only where an element's atoms differ by 0.05 e or more.", "A Bader charge is not an oxidation state: in a salt it's usually smaller, and in an alloy it also counts how the atoms share the space.", "Our own script averages the atoms' charges, and gives any maximum of the density on a bond between two like atoms of a non-metal or metalloid to those atoms.", "Electrons between the atoms, as in an electride, count as an atom's unless the density has a maximum there."], "values": {"mean_charges_e": {"La": 1.47, "Ag": -0.32, "Si": -0.57}, "charges_of_unlike_sites_e": {"Si1": -0.38, "Si2": -0.77}, "mean_basin_volumes_Å3": {"La": 22.1, "Ag": 19.3, "Si": 20.2}}, "structure": {"cell": {"a": 4.354, "b": 17.527, "c": 4.292}, "sites": [["La", "4c", 0, 0.099, 0.25], ["Ag", "4c", 0, 0.7521, 0.25], ["Si", "4c", 0, 0.3342, 0.25], ["Si", "4c", 0, 0.4675, 0.25]], "relaxed_in": "r²SCAN", "starting_structure": "a calculated one from the Materials Project"}, "ground_state": {"method": "r²SCAN", "program": "our DFT code", "energy_above_hull_meV_per_atom": 0, "magnetic_order": "none"}, "run_times": {"this_property": ["Our DFT code, r²SCAN single point with Bader charges (8 atoms, 512 k-points): 24 s on 4 vCPUs (AMD EPYC)."]}}